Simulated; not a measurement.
{"formula": "GaS", "space_group": "P6_3/mmc", "property": "sound speeds, the Debye temperature, and rough estimates of the thermal conductivity", "method": {"name": "Christoffel's equation for sound, starting from the crystal as relaxed in vdW-DF3-opt2", "program": "VASP 6.6.1", "run_in": "vdW-DF3-opt2", "by_quantity": ["Debye temperature, longitudinal speed of sound, transverse speed of sound: vdW-DF3-opt2, from the elastic constants"], "in_general": "The elastic constants, from strained cells in the ground state's own method, give the speeds and the Debye temperature. Cahill's model gives the conductivity of a glass, and Slack's formula a rough one for the crystal, with no scattering calculated and the anharmonicity guessed from Poisson's ratio. In our test on 51 measured crystals, with r²SCAN's elastic constants, Slack's was typically off by a factor of 2.6, either way. The ground state's own program gives the stresses. Our own scripts fit the elastic constants to them, and apply the published formulas."}, "structure": {"cell": {"a": 3.604, "c": 15.479}, "sites": [["Ga", "4f", "1/3", "2/3", 0.1707], ["S", "4f", "1/3", "2/3", 0.6002]], "relaxed_in": "vdW-DF3-opt2", "starting_structure": "a measured one from the Crystallography Open Database"}, "values": {"longitudinal_sound_speed_of_a_polycrystal_in_km/s": 4.09, "shear_sound_speed_of_a_polycrystal_in_km/s": 2.4, "Debye_mean_of_the_sound_speeds_in_km/s": 2.48, "highest_sound_speed_in_any_direction_in_km/s": 5.34, "lowest_sound_speed_in_any_direction_in_km/s": 1.67, "acoustic_impedance_of_a_polycrystal_in_MRayl": 15.9, "Debye_temperature_from_the_elastic_constants_in_K": 264, "least_lattice_thermal_conductivity_at_300_K_by_Cahill's_model_in_W/(m_K)": 0.6, "lattice_thermal_conductivity_at_300_K_by_Slack's_formula_in_W/(m_K)": 3.4}, "notes_on_the_results": {"notes": ["Sound, from the elastic constants by VASP's vdW-DF3-opt2: in a polycrystal 4.09 km/s lengthwise and 2.40 in shear, from a bulk modulus of 35.3 GPa, a shear modulus of 22.3 GPa and a density of 3.88 g/cm³. Its acoustic impedance is 15.9 MRayl.", "The three waves' speeds in km/s are 5.34, 3.25 and 1.67 along a; 3.22, 1.67 and 1.67 along c. Over all directions they range from 1.67 to 5.34.", "Debye temperature: 264 K, from a mean speed of 2.48 km/s, which is over the single crystal's directions and weights the slowest waves most.", "Cahill's model gives 0.60 W/(m K) at 300 K for the conductivity that its lattice would have as a glass, which is roughly the least that it could have.", "Slack's formula gives 3.4 W/(m K) at 300 K, for 8 atoms in the primitive cell and a Grüneisen parameter of 1.45, which is only guessed from Poisson's ratio, 0.24. No scattering of phonons was calculated."]}, "run_times": {"this_calculation": ["The learned potential PET-OMat, finite-difference Hessian to precondition DFT's relaxation, 5 runs (8 atoms): 10 to 14 s each on 4 vCPUs (AMD EPYC), summing to 56 s.", "VASP, vdW-DF3-opt2 relaxation in a fixed cell for the elastic constants, 5 runs (8 atoms, 128 k-points): from 36 s (1 step) to 3.9 min (3 steps) on 16 vCPUs, summing to 11 min.", "Together these used 3.0 vCPU-hours."]}}